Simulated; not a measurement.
{"formula": "MnTi4(PO4)6", "space_group": "R-3", "property": "surface energy and band edges", "of": {"face": "(0 0 0 1)", "termination": "Ti, with 3 O at 0.96 Å beneath it as cut"}, "method": {"name": "r²SCAN+U (U = 1.7 eV on Mn and 1.4 eV on Ti) on a slab, with HSE06 for the band edges that are marked so", "program": "dft", "known_error": "Magnets with a gap are untested, and on ten faces of other crystals ionisation energies were on average 0.8 eV too low in r²SCAN and 0.4 eV off in HSE06, and up to 1.7 and 1.1 too low. No slab in those tests had a U."}, "notes": ["The slab was started in the crystal's magnetic order, and no other was tried at the face.", "The band edges are the crystal's own, and leave out the face's states in the gap.", "The moments are sizes, for each element's outermost atoms, however deep those lie. Each is within a sphere whose radius is about 0.4 of its atom's shortest bond, so a change in that bond at the face changes the value by that alone.", "The cut isn't flat, but goes round some atoms.", "The cut breaks 9.4 Ti–O (2.05 Å) bonds per nm², for the two new faces together.", "With a U, the d or f electrons at a face may have several states, and no other was sought.", "The slab is bare and stoichiometric. A learned potential (PET-OMat) chose its cut and starting positions, from which r²SCAN+U relaxed it, with its middle held. A reconstruction may have been missed.", "The remaining notes are on the crystal's structure and ground state.", "In our tests on oxides of divalent Mn or Ni, the gap in r²SCAN with a U was mostly too narrow, by up to 1.8 eV.", "r²SCAN+U can choose the wrong magnetic order, or give one to a crystal that really has none."], "caution": "Some of these results are doubtful; see the notes after them.", "values": {"surface_energy_J_per_m2": 0.59, "ionisation_energy_eV": 8.29, "electron_affinity_eV": 5.26, "ionisation_energy_hse06_eV": 9.08, "electron_affinity_hse06_eV": 4.96, "gap_at_face_eV": 1.65, "filled_surface_states_above_valence_top_eV": 1.38, "tensile_surface_stress_averaged_over_directions_N_per_m": -2.3, "outer_atoms_move_out_from_slab_middle_A": {"Ti": -1.57}, "moment_within_spheres_of_topmost_atoms_μB": {"Mn": 4.1}, "their_moment_within_spheres_in_the_crystal_μB": {"Mn": 4.37}}, "structure": {"cell": {"a": 8.574, "c": 21.021}, "sites": [["Mn", "3a", 0, 0, 0], ["Ti", "6c", 0, 0, 0.1468], ["Ti", "6c", 0, 0, 0.3658], ["P", "18f", 0.0063, 0.2906, 0.7469], ["O", "18f", 0.0078, 0.1905, 0.8077], ["O", "18f", 0.0217, 0.1963, 0.6884], ["O", "18f", 0.0202, 0.8373, 0.9202], ["O", "18f", 0.0322, 0.2, 0.4158]], "relaxed_in": "r²SCAN+U (U = 1.7 eV on Mn and 1.4 eV on Ti)", "starting_structure": "a calculated one from the Materials Project", "slab": {"atoms": 105, "thickness_A": 21.0, "surface_cell": {"a": 8.57, "b": 8.57, "gamma": 120.0}}}, "ground_state": {"method": "r²SCAN+U", "program": "dft", "energy_above_hull_meV_per_atom": 0, "magnetic_order": "ferromagnetic", "kind_of_order_is_decided_in_this_method": false}, "notes_on_the_results": {"notes": ["Relaxing moves Ti atoms by up to 1.6 Å, so the values are of a face that has rearranged, and may no longer end as it was cut.", "The surface energy isn't converged with thickness, or else the two slabs' spins or orbitals are in different states: a thinner slab gives 0.54 J/m².", "The surface stress isn't converged with thickness: a thinner slab gives -1.0 N/m.", "Another cut of this face gives 0.86 J/m².", "The remaining notes are on the crystal's structure and ground state.", "The magnetic order is undecided, since the lowest states are too close to rank with confidence. The spins lie 8.6 Å or more apart and hardly couple, so they would be paramagnetic at all but the lowest temperatures.", "The gap depends on the order: in r²SCAN+U and on the same k-points, another state, with opposed spins and no net moment, has a gap that is 0.08 eV wider."]}, "run_times": {"this_property": ["The learned potential PET-OMat, first guess at the structure, which DFT may not use (35 atoms): 15 s on 4 vCPUs (AMD EPYC).", "The learned potential PET-OMat, screening and relaxations of candidate slabs, 6 runs: from 11 s (at most 96 atoms) to 31 min (at most 200 atoms, 12 faces) on 16 vCPUs, summing to 53 min.", "r²SCAN+U relaxation in a fixed cell, 5 runs (spin-polarised, cell with vacuum): from 44 s (70 atoms, 4 k-points, 6 steps) to 3.6 min (140 atoms, 2 k-points, 7 steps) on 16 vCPUs, summing to 10 min.", "r²SCAN+U single point, 13 runs (spin-polarised): from 19 s (70 atoms, 4 k-points, cell with vacuum) to 5.5 min (105 atoms, 9 k-points, cell with vacuum) on 16 vCPUs (AMD EPYC), summing to 18 min.", "r²SCAN+U single point (105 atoms, 49 k-points, spin-polarised, cell with vacuum): 11 min on 32 vCPUs (AMD EPYC).", "r²SCAN+U single point with band energies, 2 runs (105 atoms, bands at 8 k-points, spin-polarised, cell with vacuum): 76 s (9 k-points) and 93 s (16 k-points) on 16 vCPUs (AMD EPYC).", "r²SCAN+U single point with band energies (35 atoms, 16 k-points, bands at 1 k-point, spin-polarised): 26 s on 4 vCPUs (AMD EPYC).", "HSE06 single point with band energies (35 atoms, 16 k-points, bands at 3 k-points, spin-polarised): 77 s on 16 vCPUs (AMD EPYC).", "HSE06 single point, 3 runs (70 atoms, 4 k-points, spin-polarised, cell with vacuum): 2.8 to 3.1 min each on 16 vCPUs (AMD EPYC), summing to 8.8 min.", "r²SCAN+U relaxation in a fixed cell, 2 runs (4 k-points, spin-polarised, cell with vacuum): 1.8 min (105 atoms, 9 steps) and 2.6 min (70 atoms, 23 steps) on 16 vCPUs (AMD EPYC).", "r²SCAN+U single point, 3 runs (spin-polarised, cell with vacuum): from 35 s (70 atoms, 4 k-points) to 96 s (105 atoms, 9 k-points) on 16 vCPUs (AMD EPYC), summing to 3.0 min.", "r²SCAN+U single point with band energies (105 atoms, 9 k-points, bands at 20 k-points, spin-polarised, cell with vacuum): 3.0 min on 16 vCPUs (AMD EPYC).", "Together these used 34 vCPU-hours.", "These runs were for 5 cuts of its faces together."]}}